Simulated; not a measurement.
{"series": "Na adatoms on faces of Pd", "what_changes": "the face", "about": "These values are gathered from the members' own records, and the series may have further members that aren't given here. A pair of members is compared in the methods that have both. The methods disagree on it if two put it in opposite orders, each by more than any stated margin, and it's otherwise too close to tell if one is within that margin. Signs are counted likewise. A percentage is null where the mean size is within the margin. Agreement between methods doesn't show that they're right.", "quantities": [{"quantity": "barrier for hopping, in the easiest direction, in eV", "methods_and_checks": ["Plane-wave PAW in the DFT code. Sites and paths were searched on a learned potential that was corrected to each member's first method, and were converged in every semilocal one, while any hybrid's values are single points. A barrier for hopping is the highest saddle on the lowest route that was found from the adatom's lowest site to a copy of it, less that site's energy. On flat faces, mostly of metals, r²SCAN+rVV10's barriers have a median error of 26% against 87 measurements, which misses our mark of 20%."], "members": [{"member": "Pd(100)", "note": "Its own record lists a doubt.", "PBEsol": 0.147, "r²SCAN+rVV10": 0.147, "RPBE": 0.147}, {"member": "Pd(111)", "note": "Its own record lists a doubt.", "PBEsol": 0.019, "r²SCAN+rVV10": 0.02, "RPBE": 0.019}], "agreement": {"margin": 0.02, "all methods": {"on_each_member's_sign": {"agree": 1, "disagree": 0, "too_close_to_tell": 1}, "on_each_pair's_order": {"agree": 1, "disagree": 0}}, "r²SCAN+rVV10 against PBEsol": {"on_each_member's_sign": {"agree": 1, "disagree": 0, "too_close_to_tell": 1}, "on_each_pair's_order": {"agree": 1, "disagree": 0}, "mean_difference": 0.0005, "mean_absolute_difference_as_percent_of_the_mean_size": 0.6, "mean_absolute_difference_in_changes_between_members_as_percent_of_their_mean_size": 0.8}, "RPBE against PBEsol": {"on_each_member's_sign": {"agree": 1, "disagree": 0, "too_close_to_tell": 1}, "on_each_pair's_order": {"agree": 1, "disagree": 0}, "mean_difference": 0.0, "mean_absolute_difference_as_percent_of_the_mean_size": 0.0, "mean_absolute_difference_in_changes_between_members_as_percent_of_their_mean_size": 0.0}}}, {"quantity": "adsorption energy, in eV", "methods_and_checks": ["Plane-wave PAW in the DFT code. Sites and paths were searched on a learned potential that was corrected to each member's first method, and were converged in every semilocal one, while any hybrid's values are single points. An adsorption energy is from the clean slab and the free atom, and is negative where the atom binds. Against 26 measured adsorption energies of metal atoms, nearly all on metals, r²SCAN+rVV10's median error is 26% (0.53 eV; always guessing the measured median gives 15%), and it binds too strongly in 21. That misses our mark of 10%."], "members": [{"member": "Pd(100)", "note": "Its own record lists a doubt.", "PBEsol": -2.729, "r²SCAN+rVV10": -2.731, "RPBE": -2.262}, {"member": "Pd(111)", "note": "Its own record lists a doubt.", "PBEsol": -2.716, "r²SCAN+rVV10": -2.741, "RPBE": -2.254}], "agreement": {"margin": 0.02, "all methods": {"on_each_member's_sign": {"agree": 2, "disagree": 0}, "on_each_pair's_order": {"agree": 0, "disagree": 0, "too_close_to_tell": 1}}, "r²SCAN+rVV10 against PBEsol": {"on_each_member's_sign": {"agree": 2, "disagree": 0}, "on_each_pair's_order": {"agree": 0, "disagree": 0, "too_close_to_tell": 1}, "mean_difference": -0.0135, "mean_absolute_difference_as_percent_of_the_mean_size": 0.5, "mean_absolute_difference_in_changes_between_members_as_percent_of_their_mean_size": null}, "RPBE against PBEsol": {"on_each_member's_sign": {"agree": 2, "disagree": 0}, "on_each_pair's_order": {"agree": 0, "disagree": 0, "too_close_to_tell": 1}, "mean_difference": 0.465, "mean_absolute_difference_as_percent_of_the_mean_size": 17.1, "mean_absolute_difference_in_changes_between_members_as_percent_of_their_mean_size": null}}}]}